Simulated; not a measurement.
{"formula": "Eu4Mg3H14", "space_group": "P-62m", "property": "refractive index and optical absorption", "method": {"name": "r²SCAN by independent particles, moved to HSE06's gap, without excitons, local fields, phonons or spin–orbit coupling", "program": "dft", "known_error": "We have no test on magnets, and in our tests on 54 other crystals with direct gaps over 1.2 eV, it missed the refractive index measured below the gap by 3% on average."}, "notes": ["The onsets share the error of HSE06's gap. In our tests on three rock-salt chalcogenides of divalent europium, HSE06's gap was 1 to 1.5 eV narrower than the measured one, and we have no test on its other compounds.", "The remaining notes are on the crystal's structure and ground state.", "r²SCAN can make the volume of a compound of divalent Eu 5% too small.", "r²SCAN puts europium's filled 4f states too high, so the real gap may be much wider than r²SCAN's.", "r²SCAN can choose the wrong magnetic order, or give one to a crystal that really has none."], "caution": "Some of these results are doubtful; see the notes after them.", "values": {"refractive_index_at_long_wavelengths": 2.24, "electronic_permittivity": 5.04, "refractive_index_at_589_nm": 2.81, "birefringence_at_long_wavelengths": 0.012, "birefringence_at_589_nm": 0.002, "abbe_number": null, "onset_of_direct_absorption_at_1_per_μm_eV": 2.2, "onset_above_band_gap_eV": 0.0, "onset_of_direct_absorption_at_10_per_μm_eV": 2.25, "direct_absorption_at_589_nm_per_μm": 0, "efficiency_of_an_ideal_solar_cell_0.5_μm_thick_by_direct_absorption_percent": 18.5}, "structure": {"cell": {"a": 6.406, "c": 7.007}, "sites": [["Eu", "2c", "1/3", "2/3", 0], ["Eu", "2e", 0, 0, 0.2379], ["Mg", "3g", 0.4564, 0, 0.5], ["H", "2d", "1/3", "2/3", 0.5], ["H", "3f", 0.7354, 0, 0], ["H", "3g", 0.7659, 0, 0.5], ["H", "6i", 0.3884, 0, 0.2306]], "relaxed_in": "r²SCAN", "starting_structure": "a guess, made by putting other elements into another crystal's structure, and relaxing or resizing it with learned potentials"}, "ground_state": {"method": "r²SCAN", "program": "dft", "energy_above_hull_meV_per_atom": 3, "magnetic_order": "ferromagnetic"}, "notes_on_the_results": {"notes": ["Every transition is moved up by 1.51 eV, which makes the least direct gap 2.20 eV, as in HSE06. That is also its band gap.", "The transition across r²SCAN's least direct gap, at M, is weak: its Kane energy 2|p|²/m is 0.11 eV, as a mean over polarisations (0.17 across c and 0.00 along c). That is summed over the 4 transitions within about 0.03 eV of the lowest. No transition at that point up to 3.0 eV higher has a mean Kane energy of 1 eV. But absorption is strong just above that gap, so the transition across the least direct gap doesn't describe the edge.", "The polarisations' onsets lie close together: their spread, from where one reaches 1 per μm to where all do, is 0.01 eV.", "Up to 9 eV, the mean ε₂, smoothed by 0.1 eV, has peaks of 5.9 at 2.7 eV and 6.5 at 7.4 eV.", "The mean index rises by 0.0769 from 656 to 486 nm, for an Abbe number of 23.7, which doesn't count, since the crystal absorbs at or near those wavelengths.", "Sunlight (AM1.5G) offers 10.7 mA/cm² above the band gap of 2.20 eV, of which a film 500 nm thick on a mirror, with no reflection at its front, absorbs 10.6. With only the radiative loss of a perfect absorber with that gap, a film's efficiency would be 18.5%. That is as uncertain as the absorption near the edge.", "The shift exceeds the gap that it corrects, so the strength of the absorption near the edge is uncertain. Where that absorption is strong, the index is uncertain too, even at long wavelengths. In a magnet one shift for all transitions is crude, and those within an ion's own shell, which colour many such crystals, are missing. r²SCAN misplaces the f levels of Eu, so the transitions from or to them are unreliable."]}, "run_times": {"this_property": ["HSE06 single point with band energies (21 atoms, 48 k-points, bands at 7 k-points, spin-polarised): 97 s on 16 vCPUs (Intel Xeon).", "r²SCAN single point with independent-particle optics (21 atoms, 6×6×6 k-mesh, 175 bands, k·p interpolation between the k-points, spin-polarised): 76 s on 16 vCPUs (Intel Xeon).", "r²SCAN single point with independent-particle optics (21 atoms, 6×6×6 k-mesh, 1 k-point for the optics, 75 empty bands, spin-polarised): 72 s on 16 vCPUs (Intel Xeon).", "Together these used 65 vCPU-minutes."]}}